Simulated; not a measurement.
{"formula": "CuAu3Zn8", "space_group": "Fmmm", "property": "plasma frequency and Fermi velocity", "method": {"name": "r²SCAN", "program": "The DFT code and BoltzTraP2 26.3.1", "known_error": "In our tests on 28 metals, its plasma frequencies missed the measured ones by 13% in the median and were mostly too high, most of all in the magnets Fe and FeSn, at 1.7 and 2.6 times the measured."}, "notes": ["BoltzTraP2 interpolated the bands from 3564 irreducible k-points. The sums over the Fermi surface are at 300 K, without spin–orbit coupling. The plasma frequency is Drude's, unscreened. All electrons are taken to have one mean free path λ, which isn't calculated. Correlations that make electrons heavier are left out."], "structure": {"cell": {"a": 6.242, "b": 8.737, "c": 14.122}, "sites": [["Cu", "4a", 0, 0, 0], ["Au", "4b", 0, 0, 0.5], ["Au", "8f", 0.25, 0.25, 0.25], ["Zn", "16m", 0, 0.2441, 0.0948], ["Zn", "16n", 0.2351, 0, 0.1476]], "relaxed_in": "r²SCAN", "starting_structure": "a calculated one from the Alexandria database"}, "values": {"plasma_frequency_eV": 7.36, "rms_fermi_velocity_1e5_m_per_s": 10.4, "resistivity_times_mean_free_path_1e-16_ohm_m2": 10.1, "lowest_plasma_frequency_eV": 6.62, "highest_plasma_frequency_eV": 7.89, "resistivity_times_mean_free_path_along_best_axis_1e-16_ohm_m2": 9.13, "resistivity_times_mean_free_path_along_worst_axis_1e-16_ohm_m2": 11.7}, "ground_state": {"method": "r²SCAN", "program": "dft", "energy_above_hull_meV_per_atom": 51, "magnetic_order": "none"}, "notes_on_the_results": {"notes": ["The plasma frequency is 7.89 eV along b, 7.51 along c and 6.62 along a, with a root mean square of 7.36. On their own k-mesh, these sums have 0.31 states per eV and atom at the Fermi level.", "The resistivity times λ is 9.13 × 10⁻¹⁶ Ω m² along b, 9.70 along c and 11.7 along a, with a harmonic mean of 10.1."]}, "run_times": {"this_property": ["r²SCAN single point with band energies, 12 runs (12 atoms, 240 k-points): from 7 s (bands at 79 k-points) to 67 s (bands at 498 k-points) on 16 vCPUs, summing to 6.6 min.", "BoltzTraP2, band interpolation and Boltzmann transport, 4 runs (12 atoms, 7 bands): from 13 s (79 irreducible k-points) to 20 s (1,337 irreducible k-points) on 4 vCPUs (Intel Xeon), summing to 62 s.", "BoltzTraP2, band interpolation and Boltzmann transport (12 atoms, 7 bands, 3,564 irreducible k-points): 51 s on 32 vCPUs (AMD EPYC).", "Together these used 2.3 vCPU-hours."]}}